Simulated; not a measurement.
{"formula": "Mg3In4Sn", "space_group": "C2/m", "property": "plasma frequency and Fermi velocity", "method": {"name": "r²SCAN", "program": "The DFT code and BoltzTraP2 26.3.1", "known_error": "In our tests on 28 metals, its plasma frequencies missed the measured ones by 13% in the median and were mostly too high, most of all in the magnets Fe and FeSn, at 1.7 and 2.6 times the measured."}, "notes": ["BoltzTraP2 interpolated the bands from 14288 irreducible k-points. The sums over the Fermi surface are at 300 K, without spin–orbit coupling. The plasma frequency is Drude's, unscreened. All electrons are taken to have one mean free path λ, which isn't calculated. Correlations that make electrons heavier are left out."], "values": {"plasma_frequency_eV": 7.38, "rms_fermi_velocity_1e5_m_per_s": 10.9, "resistivity_times_mean_free_path_1e-16_ohm_m2": 10.6, "lowest_plasma_frequency_eV": 6.37, "highest_plasma_frequency_eV": 8.09, "resistivity_times_mean_free_path_along_best_axis_1e-16_ohm_m2": 9.4, "resistivity_times_mean_free_path_along_worst_axis_1e-16_ohm_m2": 13.1}, "structure": {"cell": {"a": 25.968, "b": 3.227, "c": 4.861, "beta": 98.39}, "sites": [["Mg", "2a", 0, 0, 0], ["Mg", "4i", 0.2128, 0, 0.2265], ["In", "4i", 0.3296, 0, 0.3054], ["In", "4i", 0.3996, 0, 0.8586], ["Sn", "2d", 0, 0.5, 0.5]], "relaxed_in": "r²SCAN", "starting_structure": "a calculated one from the Alexandria database"}, "ground_state": {"method": "r²SCAN", "program": "dft", "energy_above_hull_meV_per_atom": 112, "magnetic_order": "none"}, "notes_on_the_results": {"notes": ["The plasma frequency is 8.09 eV along b, 7.58 at 31° from c and 6.37 at 28° from [101], with a root mean square of 7.38. On their own k-mesh, these sums have 0.44 states per eV and atom at the Fermi level.", "The resistivity times λ is 9.40 × 10⁻¹⁶ Ω m² along b, 9.96 at 21° from c and 13.1 at 19° from [101], with a harmonic mean of 10.6.", "The remaining notes are on the crystal's structure and ground state.", "Another structure of this formula, one from Alexandria in space group C2/m too but with its atoms arranged differently, lies 49 meV per atom below the crystal."]}, "run_times": {"this_property": ["r²SCAN single point with band energies, 18 runs (8 atoms, 240 k-points): from 11 s (bands at 107 k-points) to 1.7 min (bands at 2,381 k-points) on 16 vCPUs (Intel Xeon), summing to 16 min.", "BoltzTraP2, band interpolation and Boltzmann transport, 4 runs (8 atoms, 7 bands): from 10 s (107 irreducible k-points) to 29 s (2,318 irreducible k-points) on 4 vCPUs (AMD EPYC), summing to 63 s.", "BoltzTraP2, band interpolation and Boltzmann transport, 2 runs (8 atoms, 7 bands): 99 s (6,131 irreducible k-points) and 13 min (14,288 irreducible k-points) on 32 vCPUs.", "Together these used 12 vCPU-hours."]}}